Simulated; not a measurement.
{"formula": "LaPdGe2", "space_group": "Cmcm", "property": "relaxed structure and formation energy", "method": {"name": "r²SCAN", "program": "dft", "known_error": "On alloys and other crystals with few anions or none in our tests, it missed measured formation enthalpies by 0.05 eV per atom and volumes by 1.5% on average."}, "notes": ["A learned potential took the relaxation's first steps, and DFT finished it. No distortion of lower symmetry was looked for, except any that an order of spins or orbitals brings, so the crystal may be unstable against one.", "The hull is built from a list of measured and predicted phases of these elements, in the same method. Most of those were relaxed by a learned potential and then loosely by DFT, which in a few left the potential's cell as it was.", "In our tests the cohesive energies of 22 transition metals missed by 0.4 eV per atom on average, and a compound carries its elements' errors in proportion.", "The states at the Fermi level are averaged over about 0.1 eV.", "A label such as Ge1 counts that element's sites, in the structure's order."], "caution": "Some of these results are doubtful; see the notes after them.", "values": {"formation_energy_eV_per_atom": -0.885, "energy_above_hull_meV_per_atom": 0, "cohesive_energy_eV_per_atom": 4.83, "band_gap_eV": 0.0, "states_at_fermi_level_per_eV_per_atom": 0.33, "unenhanced_sommerfeld_coefficient_mJ_per_K2_per_mol_of_atoms": 0.79, "density_g_per_cm3": 7.66, "volume_Å3_per_atom": 21.18, "magnetic_order": "none", "dimensions_of_bonding": 3, "is_polar": false, "nearest_neighbours_Å": {"Pd–Ge": 2.47, "La–Ge": 3.3}, "neighbours": {"La": "10 Ge at 3.30 to 3.36 Å and 4 Pd at 3.35 Å", "Pd": "5 Ge (1 at 2.47, 2 at 2.53 and 2 at 2.54 Å) and 4 La at 3.35 Å", "Ge1": "1 Pd at 2.47 Å, 2 Ge at 2.55 Å and 6 La (2 at 3.34 and 4 at 3.36 Å)", "Ge2": "4 Pd (2 at 2.53 and 2 at 2.54 Å), 4 Ge at 3.12 Å and 4 La (2 at 3.30 and 2 at 3.33 Å)"}, "lowest_mixture_of_other_formulas": [{"formula": "La2Pd3Ge5", "space_group": "Ibam", "share_of_atoms": 0.625, "formation_energy_eV_per_atom": -0.821, "structure_is_by_analogy": true}, {"formula": "La2PdGe3", "space_group": "Fmmm", "share_of_atoms": 0.375, "formation_energy_eV_per_atom": -0.979, "structure_is_from": "Alexandria"}], "energy_above_that_mixture_meV_per_atom": -5}, "structure": {"cell": {"a": 4.399, "b": 17.436, "c": 4.419}, "sites": [["La", "4c", 0, 0.1081, 0.25], ["Pd", "4c", 0, 0.3221, 0.25], ["Ge", "4c", 0, 0.4637, 0.25], ["Ge", "4c", 0, 0.7492, 0.25]], "relaxed_in": "r²SCAN", "before_relaxation": {"source": "a calculated one from the Open Quantum Materials Database", "space_group": "Cmcm", "cell": {"a": 4.4, "b": 17.539, "c": 4.44}, "sites": [["La", "4c", 0, 0.108, 0.25], ["Pd", "4c", 0, 0.3229, 0.25], ["Ge", "4c", 0, 0.4641, 0.25], ["Ge", "4c", 0, 0.7495, 0.25]]}}, "notes_on_the_results": {"notes": ["The formation energy is relative to double hcp La, fcc Pd (ferromagnetic in r²SCAN, unlike the real metal; the moments lower it by about 10 meV per atom) and diamond Ge.", "Learned potentials relaxed some other structures of this formula and put them higher, and DFT didn't calculate them, so one may still be lower. The nearest is in space group Immm, and is estimated to lie about 30 meV per atom higher.", "The relaxed crystal is itself among the listed phases, one built by analogy with a form of NdPdGe₂.", "No lower state came from starting with parallel or opposed spins."]}, "run_times": {"relaxation_and_ground_state": ["r²SCAN single point, 9 runs (8 atoms): from 6 s (216 k-points, light settings) to 50 s (216 k-points, spin-polarised, light settings) on 4 vCPUs (AMD EPYC), summing to 3.0 min.", "r²SCAN single point, 4 runs (16 atoms, spin-polarised, light settings): from 16 s (120 k-points) to 44 s (144 k-points) on 16 vCPUs, summing to 1.9 min.", "r²SCAN relaxation (8 atoms, 280 k-points, 5 steps): 26 s on 16 vCPUs (Intel Xeon).", "r²SCAN single point with band energies (8 atoms, 270 k-points, bands at 238 k-points): 7 s on 16 vCPUs (AMD EPYC).", "Together these used 52 vCPU-minutes."]}}